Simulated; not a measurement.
{"formula": "Sr2AgGa3", "space_group": "Fmmm", "property": "relaxed structure and formation energy", "method": {"name": "r²SCAN", "program": "dft", "known_error": "On alloys and other crystals with few anions or none in our tests, it missed measured formation enthalpies by 0.05 eV per atom and volumes by 1.5% on average. Its competing phases and elements may have used any of our builds. Put on one zero, their energies agreed within 0.13 meV per atom in nine of ten, but about one magnetic run in fifty ended in another state."}, "notes": ["A learned potential took the relaxation's first steps, and DFT finished it. No distortion of lower symmetry was looked for, except any that an order of spins or orbitals brings, so the crystal may be unstable against one.", "The hull is built from a list of measured and predicted phases of these elements, in the same method. Most of those were relaxed by a learned potential and then loosely by DFT, which in a few left the potential's cell as it was.", "In our tests the cohesive energies of 22 transition metals missed by 0.4 eV per atom on average, and a compound carries its elements' errors in proportion.", "The states at the Fermi level are averaged over about 0.1 eV.", "A label such as Sr1 counts that element's sites, in the structure's order.", "The formation energy is relative to fcc Sr (ferromagnetic in r²SCAN, unlike the real metal; the moments lower that metal by about 8 meV per Sr atom), fcc Ag and α-Ga."], "structure": {"cell": {"a": 8.734, "b": 9.039, "c": 15.625}, "sites": [["Sr", "8f", 0.25, 0.25, 0.25], ["Sr", "8g", 0.2363, 0, 0], ["Ag", "8i", 0, 0, 0.1677], ["Ga", "8i", 0, 0, 0.3384], ["Ga", "16m", 0, 0.2396, 0.4183]], "relaxed_in": "r²SCAN", "before_relaxation": {"source": "a calculated one from the Alexandria database", "space_group": "Fmmm", "cell": {"a": 8.551, "b": 9.188, "c": 15.936}, "sites": [["Sr", "8f", 0.25, 0.25, 0.25], ["Sr", "8g", 0.2384, 0, 0], ["Ag", "8i", 0, 0, 0.1677], ["Ga", "8i", 0, 0, 0.3373], ["Ga", "16m", 0, 0.2418, 0.418]]}}, "values": {"formation_energy_eV_per_atom": -0.48, "energy_above_hull_meV_per_atom": 43, "cohesive_energy_eV_per_atom": 2.98, "band_gap_eV": 0.0, "states_at_fermi_level_per_eV_per_atom": 0.43, "unenhanced_sommerfeld_coefficient_mJ_per_K2_per_mol_of_atoms": 1.02, "density_g_per_cm3": 5.3, "volume_Å3_per_atom": 25.7, "magnetic_order": "none", "dimensions_of_bonding": 3, "is_polar": false, "nearest_neighbours_Å": {"Ga–Ga": 2.5, "Ag–Ga": 2.67, "Sr–Ag": 3.34}, "neighbours": {"Sr1": "4 Ag at 3.40 Å and 8 Ga (4 at 3.42 and 4 at 3.43 Å)", "Sr2": "2 Ag at 3.34 Å and 10 Ga (4 at 3.38, 4 at 3.41 and 2 at 3.42 Å)", "Ag": "3 Ga (1 at 2.67 and 2 at 2.71 Å) and 6 Sr (2 at 3.34 and 4 at 3.40 Å)", "Ga1": "2 Ga at 2.50 Å, 1 Ag at 2.67 Å and 6 Sr (2 at 3.42 and 4 at 3.43 Å)", "Ga2": "2 Ga at 2.50 and 2.55 Å, 1 Ag at 2.71 Å and 6 Sr (2 at 3.38, 2 at 3.41 and 2 at 3.42 Å)"}, "lowest_mixture_of_other_formulas": [{"formula": "SrGa2", "space_group": "P6/mmm", "share_of_atoms": 0.75, "formation_energy_eV_per_atom": -0.602, "structure_is_from": "the Materials Project"}, {"formula": "SrAg2", "space_group": "Imma", "share_of_atoms": 0.25, "formation_energy_eV_per_atom": -0.287, "structure_is_from": "the Materials Project"}], "energy_above_that_mixture_meV_per_atom": 43}, "notes_on_the_results": {"notes": ["Another structure of this formula, one from Alexandria in space group Pmm2, lies 2 meV per atom above the crystal, which counts as a tie, and has nearly the same volume.", "No moments survive from a start with parallel spins."]}, "run_times": {"relaxation_and_ground_state": ["The learned potential PET-MAD, first guess at the structure, which DFT may not use (12 atoms): 26 s on 4 vCPUs (AMD EPYC).", "r²SCAN single point, 3 runs (12 atoms): from 17 s (128 k-points, light settings) to 44 s (128 k-points, spin-polarised, light settings) on 4 vCPUs (Intel Xeon), summing to 82 s.", "r²SCAN single point (12 atoms, 288 k-points): 18 s on 16 vCPUs (Intel Xeon).", "r²SCAN relaxation, 2 runs (12 atoms): 26 s (147 k-points, 5 steps) and 26 s (288 k-points, 4 steps) on 16 vCPUs.", "r²SCAN single point with band energies (12 atoms, 147 k-points, bands at 137 k-points): 24 s on 16 vCPUs (Intel Xeon).", "Together these used 32 vCPU-minutes."]}}